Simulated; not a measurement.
{"material": "amorphous SiO₂/largely crystalline HfO₂ with an oxide layer of 75% Sr and 25% Al", "family": "dipole layers between amorphous silica and largely crystalline hafnia", "design": {"dopant": "Al", "codopant": "Sr", "share": 75}, "added_cations_1e14_per_cm2": {"Al": 1.81, "Sr": 5.44}, "method": "Learned potentials made this structure. NEP89 quenched the two films, and PET-MAD relaxed them, and then, with every mass set to 25 u, melted the middle of the stack at 5000 K, held it at 3200 K for 4.5 ps, cooled it to 1400 K in 9 ps and then to 100 K, and relaxed it. r²SCAN at 500 eV (PAW, Γ point, dipole correction) then relaxed it for up to 12 steps, towards 0.12 eV/Å. Atoms tagged 0 stayed where the potentials put them, and those tagged 2 moved as one body. The undoped stacks' and crystalline oxides' values were calculated beforehand in the DFT code, with the same PAW files. A threshold shift is the vacuum step of a blank, which is the same stack with a layer of HfO₂, less this stack's.", "check_against_measurements": "This method missed its check: for six elements, differences between mean shifts were 0.32 V off, where 0.25 was allowed and predicting no change gives 0.44. That supports a large change's direction, and not its size. The other quantities are unchecked. Measured with Al alone, in other stacks: +40 mV for each 10¹⁴/cm² (Suarez-Segovia et al., IEEE Electron Device Letters), and +0.12 V for 0.56 nm of its oxide (Zheng et al., IEEE Transactions on Electron Devices, 2022). Measured with Sr alone, in other stacks: the most negative of five caps of unknown dose (Kirsch et al., Applied Physics Letters, 2008), whose shifts were 0.25 to 0.6 V in size (Sivasubramani et al., VLSI Symposium 2007).", "limits": "There is no silicon channel, gate metal or fixed charge, and the layer was put at the interface by hand. The potentials have no explicit long-range electrostatics. PET-MAD's energies favour large dipoles more than r²SCAN's do, so it probably exaggerates differences between layers. The slab's free faces can set its gap. The melt's height is fixed by an assumed volume for each oxide, which the added thickness mostly repeats.", "note": "This is one small glass. Its step scatters from glass to glass by 0.6 to 1.2 V, depending on the layer, so only the mean of many is a prediction. A state's shares are as the DFT code divides it among the atoms, and another division would give other shares.", "zero_of_the_shifts": "The blank only adds HfO₂ to HfO₂, which should shift nothing, yet its vacuum step lies 0.26 ± 0.05 V from that of the stack with no layer, for an unknown cause. So the zero of these shifts is unsure by about that much, and those from the blank were mostly more negative than the measured ones.", "threshold_shift_of_all_cells_V": {"mean": -0.864, "standard_error": 0.083, "cells": 128, "mean_from_the_stack_with_no_layer": -0.599}, "r2SCAN": {"vacuum_step_hafnia_less_silica_eV": 1.5, "slab_gap_eV": 3.614, "highest_filled_state_shares": {"Si": 0.0, "O": 0.93, "Hf": 0.06, "Sr": 0.0, "Al": 0.0}, "lowest_empty_state_shares": {"Si": 0.32, "O": 0.65, "Hf": 0.01, "Sr": 0.03, "Al": 0.0}, "threshold_shift_V": -1.897, "largest_force_left_eV_per_angstrom": 0.091, "dopants": {"Al": {"effective_coordination_number": 3.98, "oxygen_bond_angstrom": 1.751, "share_of_its_oxygens_on_Si": 0.75, "share_of_its_oxygens_on_Hf": 0.25}, "Sr": {"effective_coordination_number": 6.04, "oxygen_bond_angstrom": 2.532, "share_of_its_oxygens_on_Si": 0.74, "share_of_its_oxygens_on_Hf": 0.37}}, "Si_O_Si_bridges": 42, "oxygens_on_one_Si": 14, "O_O_bonds": 0}, "structure_from_the_learned_potentials": {"cell_angstrom": [10.5, 10.5, 30.0], "elements": "Si O O Si Si Si Si O O Si Si O Si O O O O O O Si O O Si O O O O Si O Si O Si O O O O O O Si O O O Si O Si O Si Si O Si O Si Si O O Si O O O O O O O Si O Si O O O O O O O O O O Hf O O O O O O Hf Hf O Hf Hf Hf Hf O Hf O O Hf Hf Hf O O O O O O Hf Hf O O O O O O O Hf O O Hf O O O O O Hf O Hf O O O O O O O Hf O Hf O Hf Hf O O O Hf O Hf Hf O Sr O Sr Sr O O O O Al O O Sr Sr Al O Sr", "tags": "11100111110010101000110110011010100010101011100001110010100110110111010111121121121111111211121121112122112111212211122121112212122112112111221111111111111111111", "positions_angstrom": [[0.219, 1.161, 14.68], [4.387, 4.793, 10.621], [2.973, 8.192, 11.473], [3.596, 3.694, 6.693], [5.059, 10.08, 8.513], [5.553, 2.866, 13.866], [2.22, 7.073, 12.367], [8.599, 0.429, 11.955], [10.256, 2.197, 13.449], [10.397, 8.808, 13.242], [6.963, 6.134, 8.28], [6.933, 4.547, 8.571], [9.107, 9.786, 11.021], [4.485, 0.013, 5.302], [3.472, 8.013, 15.706], [4.47, 0.942, 7.816], [2.971, 0.158, 11.913], [0.477, 1.61, 7.96], [4.698, 9.013, 7.365], [1.615, 8.083, 7.152], [3.334, 6.542, 13.441], [10.319, 5.782, 9.446], [4.222, 6.594, 6.646], [0.402, 3.917, 11.651], [4.152, 2.365, 13.114], [10.227, 4.294, 7.302], [6.672, 10.283, 8.679], [4.263, 9.374, 11.704], [6.564, 4.728, 19.251], [5.058, 1.201, 6.299], [8.23, 3.805, 10.706], [3.952, 9.093, 5.901], [9.894, 0.009, 9.739], [4.401, 7.62, 5.365], [2.312, 8.982, 5.942], [0.42, 6.954, 7.079], [1.65, 1.599, 15.166], [8.428, 6.353, 7.578], [4.426, 3.447, 9.825], [5.656, 6.439, 7.388], [10.472, 9.113, 11.643], [4.059, 3.789, 8.24], [4.062, 1.373, 11.828], [3.499, 2.253, 10.553], [7.302, 3.283, 9.522], [4.502, 2.638, 5.849], [7.608, 0.792, 7.78], [0.862, 3.185, 7.777], [8.03, 2.126, 8.652], [6.956, 7.48, 11.093], [0.518, 10.204, 13.883], [0.836, 4.88, 10.368], [9.959, 5.845, 7.818], [2.048, 3.235, 6.676], [8.129, 8.545, 10.789], [10.395, 0.1, 8.213], [6.627, 7.016, 9.554], [1.39, 3.783, 9.203], [3.802, 5.15, 6.044], [4.312, 9.554, 9.84], [5.316, 0.322, 11.81], [8.996, 0.065, 7.351], [0.626, 4.47, 14.477], [4.229, 7.662, 14.299], [0.916, 9.347, 7.952], [10.348, 3.818, 13.216], [5.859, 2.664, 9.901], [5.593, 8.206, 11.545], [6.688, 1.162, 6.464], [1.767, 5.986, 11.17], [2.917, 7.122, 7.56], [7.294, 6.208, 11.974], [3.948, 0.464, 20.65], [1.557, 3.543, 20.124], [9.136, 10.129, 19.855], [6.86, 0.356, 24.698], [7.714, 3.128, 18.634], [9.376, 3.66, 17.181], [8.79, 6.132, 23.058], [9.726, 2.532, 19.43], [6.895, 2.038, 20.099], [10.054, 4.092, 22.316], [8.93, 4.546, 13.434], [9.79, 0.493, 17.977], [9.433, 5.004, 15.745], [7.875, 7.277, 18.482], [5.717, 1.139, 16.894], [6.399, 6.713, 19.698], [0.328, 2.357, 21.261], [5.387, 5.933, 23.567], [10.289, 5.554, 19.605], [5.655, 2.417, 21.745], [4.366, 9.046, 13.451], [3.7, 9.524, 23.526], [7.055, 10.456, 19.902], [10.444, 6.023, 21.737], [7.726, 7.711, 22.351], [2.946, 9.078, 18.359], [7.762, 1.054, 17.937], [6.653, 3.221, 12.794], [6.772, 4.934, 24.541], [1.215, 0.909, 17.941], [0.492, 7.633, 22.822], [5.62, 9.975, 23.507], [2.987, 7.421, 19.584], [9.236, 7.575, 20.887], [7.534, 2.799, 22.608], [6.348, 6.229, 21.727], [4.389, 3.092, 20.32], [3.726, 7.926, 21.247], [2.112, 2.596, 22.442], [2.231, 4.261, 17.608], [2.864, 0.667, 22.27], [6.185, 8.003, 23.678], [3.997, 2.142, 17.884], [9.847, 7.465, 18.8], [4.924, 7.488, 18.652], [6.505, 0.388, 21.89], [4.746, 4.219, 22.544], [10.157, 6.338, 16.962], [3.633, 6.664, 24.069], [3.039, 4.184, 21.434], [5.641, 7.052, 14.819], [3.017, 0.602, 18.862], [8.668, 9.39, 22.969], [10.012, 0.924, 22.413], [3.913, 0.105, 16.644], [9.024, 2.52, 24.647], [1.044, 7.942, 19.974], [1.96, 5.758, 22.035], [4.58, 1.41, 23.094], [0.532, 4.051, 18.507], [6.227, 3.077, 17.336], [8.302, 1.048, 23.528], [5.961, 1.659, 14.889], [10.347, 9.429, 21.647], [8.426, 4.175, 23.742], [3.559, 5.466, 19.743], [1.399, 0.746, 20.548], [6.32, 9.646, 16.137], [2.583, 7.791, 22.825], [1.578, 9.722, 22.574], [4.425, 4.072, 18.398], [4.742, 8.838, 17.107], [1.008, 7.592, 13.332], [6.923, 10.247, 13.578], [4.74, 5.353, 16.952], [2.79, 3.653, 15.359], [0.873, 1.191, 11.416], [7.576, 5.535, 15.78], [9.678, 0.826, 15.861], [5.108, 4.183, 14.656], [5.551, 10.28, 18.577], [5.823, 5.458, 15.609], [6.795, 8.558, 20.672], [10.021, 9.05, 17.495], [8.074, 8.027, 16.044], [4.098, 6.892, 9.812], [7.631, 4.512, 12.191], [9.005, 8.479, 13.914], [1.75, 9.671, 16.083]]}, "structure_after_r2SCAN": {"cell_angstrom": [10.5, 10.5, 30.0], "elements": "Si O O Si Si Si Si O O Si Si O Si O O O O O O Si O O Si O O O O Si O Si O Si O O O O O O Si O O O Si O Si O Si Si O Si O Si Si O O Si O O O O O O O Si O Si O O O O O O O O O O Hf O O O O O O Hf Hf O Hf Hf Hf Hf O Hf O O Hf Hf Hf O O O O O O Hf Hf O O O O O O O Hf O O Hf O O O O O Hf O Hf O O O O O O O Hf O Hf O Hf Hf O O O Hf O Hf Hf O Sr O Sr Sr O O O O Al O O Sr Sr Al O Sr", "tags": "11100111110010101000110110011010100010101011100001110010100110110111010111121121121111111211121121112122112111212211122121112212122112112111221111111111111111111", "positions_angstrom": [[0.452, 1.301, 14.637], [4.411, 4.868, 10.58], [3.022, 8.269, 11.481], [3.596, 3.694, 6.693], [5.059, 10.08, 8.513], [5.821, 2.968, 13.815], [2.29, 7.142, 12.383], [8.674, 0.5, 11.957], [10.356, 2.299, 13.441], [10.521, 8.93, 13.238], [6.963, 6.134, 8.28], [6.933, 4.547, 8.571], [9.173, 9.846, 11.037], [4.485, 0.013, 5.302], [3.765, 8.154, 15.726], [4.47, 0.942, 7.816], [3.058, 0.255, 11.943], [0.477, 1.61, 7.96], [4.698, 9.013, 7.365], [1.615, 8.083, 7.152], [3.411, 6.637, 13.464], [10.384, 5.825, 9.427], [4.222, 6.594, 6.646], [0.527, 3.954, 11.628], [4.389, 2.469, 13.1], [10.227, 4.294, 7.302], [6.672, 10.283, 8.679], [4.312, 9.453, 11.699], [7.02, 4.982, 19.175], [5.058, 1.201, 6.299], [8.357, 3.875, 10.616], [3.952, 9.093, 5.901], [9.922, 0.056, 9.734], [4.401, 7.62, 5.365], [2.312, 8.982, 5.942], [0.42, 6.954, 7.079], [1.935, 1.758, 14.926], [8.428, 6.353, 7.578], [4.459, 3.499, 9.828], [5.656, 6.439, 7.388], [10.567, 9.211, 11.631], [4.059, 3.789, 8.24], [4.172, 1.454, 11.848], [3.544, 2.328, 10.589], [7.346, 3.304, 9.528], [4.502, 2.638, 5.849], [7.608, 0.792, 7.78], [0.862, 3.185, 7.777], [8.03, 2.126, 8.652], [7.012, 7.55, 11.052], [0.669, 10.308, 13.872], [0.906, 4.93, 10.355], [9.959, 5.845, 7.818], [2.048, 3.235, 6.676], [8.193, 8.613, 10.764], [10.395, 0.1, 8.213], [6.66, 7.078, 9.515], [1.39, 3.783, 9.203], [3.802, 5.15, 6.044], [4.307, 9.591, 9.836], [5.394, 0.374, 11.748], [8.996, 0.065, 7.351], [0.84, 4.582, 14.406], [4.381, 7.748, 14.274], [0.916, 9.347, 7.952], [10.496, 3.912, 13.202], [5.896, 2.721, 9.939], [5.646, 8.263, 11.505], [6.688, 1.162, 6.464], [1.821, 6.061, 11.165], [2.917, 7.122, 7.56], [7.397, 6.268, 11.89], [4.416, 0.716, 20.594], [2.024, 3.758, 20.064], [9.559, 10.371, 19.856], [7.325, 0.601, 24.644], [8.116, 3.37, 18.576], [9.748, 3.96, 17.167], [9.255, 6.377, 23.004], [10.159, 2.743, 19.389], [7.319, 2.277, 20.042], [10.519, 4.337, 22.263], [9.112, 4.699, 13.353], [10.226, 0.753, 18.035], [9.749, 5.276, 15.713], [8.328, 7.53, 18.484], [6.111, 1.346, 16.868], [6.818, 6.959, 19.656], [0.785, 2.62, 21.246], [5.853, 6.178, 23.514], [10.823, 5.798, 19.511], [6.115, 2.675, 21.696], [4.436, 9.137, 13.416], [4.166, 9.769, 23.472], [7.471, 10.69, 19.853], [10.912, 6.274, 21.694], [8.192, 7.956, 22.298], [3.334, 9.337, 18.344], [8.187, 1.246, 17.914], [6.867, 3.289, 12.683], [7.238, 5.179, 24.488], [1.636, 1.271, 17.869], [0.958, 7.878, 22.768], [6.085, 10.22, 23.454], [3.414, 7.652, 19.544], [9.688, 7.796, 20.835], [7.999, 3.044, 22.554], [6.818, 6.46, 21.664], [4.845, 3.358, 20.26], [4.193, 8.139, 21.186], [2.577, 2.84, 22.389], [2.655, 4.437, 17.514], [3.33, 0.912, 22.216], [6.651, 8.248, 23.624], [4.439, 2.348, 17.855], [10.302, 7.697, 18.784], [5.334, 7.727, 18.609], [6.971, 0.633, 21.837], [5.211, 4.464, 22.491], [10.504, 6.642, 16.842], [4.099, 6.909, 24.016], [3.504, 4.426, 21.386], [5.836, 7.143, 14.583], [3.406, 0.852, 18.845], [9.134, 9.635, 22.915], [10.478, 1.169, 22.359], [4.289, 0.329, 16.588], [9.49, 2.764, 24.593], [1.484, 8.204, 19.98], [2.426, 6.003, 21.982], [5.046, 1.655, 23.04], [0.98, 4.219, 18.462], [6.652, 3.283, 17.265], [8.768, 1.293, 23.475], [6.266, 1.776, 14.824], [10.813, 9.666, 21.615], [8.892, 4.42, 23.689], [3.969, 5.698, 19.662], [1.859, 0.994, 20.483], [6.654, 9.792, 16.055], [3.049, 8.036, 22.772], [2.044, 9.967, 22.52], [4.815, 4.304, 18.318], [5.09, 9.054, 17.066], [1.079, 7.672, 13.333], [6.988, 10.233, 13.554], [5.163, 5.591, 16.889], [3.074, 3.816, 15.25], [0.948, 1.275, 11.393], [7.906, 5.842, 15.715], [10.043, 1.021, 15.918], [5.441, 4.304, 14.612], [5.976, 10.473, 18.5], [6.165, 5.652, 15.491], [7.234, 8.797, 20.628], [10.519, 9.309, 17.526], [8.531, 8.344, 16.139], [4.123, 6.973, 9.813], [7.821, 4.604, 12.127], [9.106, 8.627, 13.862], [2.13, 9.946, 16.04]]}, "run_times": ["melt and quench of 2 cells with the learned potential PET-MAD, 64 runs (161 atoms): 2,512 to 5,317 s each on 4 vCPUs (AMD EPYC, Intel Xeon).", "r²SCAN relaxation, 128 runs (161 atoms): 124 to 1,238 s each on 16 vCPUs (AMD EPYC, Intel Xeon).", "HSE06 single point, 4 runs (161 atoms): 548 to 778 s each on 16 vCPUs (AMD EPYC, Intel Xeon)."]}